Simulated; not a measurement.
{"formula": "LaPdIn", "space_group": "P-62m", "property": "optical response and colour of a metal", "method": {"name": "r²SCAN", "program": "dft", "known_error": "In our tests on 21 metals, its reflectance near 633 nm missed the measured one by 4 percentage points in the median, but by 19 to 28 in copper, TiN and AuAl₂, and in an earlier test by 38 in VN."}, "notes": ["The spectrum is that of independent particles, without local fields or spin–orbit coupling. The free electrons' damping isn't calculated, but taken as 0.1 eV. The transitions between bands are smeared by 0.1 eV, and their lifetimes, which would smooth peaks and dips, are left out.", "A reflectance is a flat surface's at normal incidence, and the colour is that of its mirror reflection in daylight. They and ε are means over polarisations. The film is free-standing and has that mean ε, and the sunlight is AM1.5G. The sphere is far smaller than the wavelength, and a value for a range is a mean over photon energy. The dip is the lowest clear local minimum from 390 to 750 nm, and its place is only rough.", "r²SCAN misplaces the f levels of La, so the transitions from or to them are unreliable.", "The lowest plasmon is taken as the first energy at which ε₁ rises through zero with an ε₂ under 2, or under 5 if that zero is sharp. The strongest peak of energy loss can lie far higher. Over 8 eV ε₁ often grazes zero, so the plasmon can be many eV wide, and another zero could have counted. Its energy hasn't been tested against measurement."], "structure": {"cell": {"a": 7.791, "c": 4.146}, "sites": [["La", "3f", 0.4146, 0, 0], ["Pd", "1a", 0, 0, 0], ["Pd", "2d", "1/3", "2/3", 0.5], ["In", "3g", 0.7551, 0, 0.5]], "relaxed_in": "r²SCAN", "starting_structure": "a calculated one from the Open Quantum Materials Database"}, "values": {"unscreened_plasma_energy_of_free_electrons_eV": 3.32, "least_unscreened_plasma_energy_over_polarisations_eV": 2.79, "polarisation_of_plasmon_and_onset": "along c", "lowest_plasmon_eV": 11.79, "interband_onset_eV": null, "reflectance_percent": {"450 nm": 45, "550 nm": 54, "633 nm": 55, "650 nm": 54}, "permittivity_at_633_nm": {"ε1": -0.21, "ε2": 20}, "dip_in_reflectance": {"wavelength_nm": 690, "reflectance_percent": 51}, "interband_ε2": {"0.5 eV": 52, "0.75 eV": 31, "1 eV": 25, "1.25 eV": 28, "1.5 eV": 24, "2 eV": 20, "3 eV": 12, "5 eV": 7.3}, "plasmonic_quality_−ε1/ε2_at_633_nm": 0.01, "colour_CIELAB": {"L*": 78, "a*": 0, "b*": 8, "C*": 8}, "sunlight_absorbed_by_an_opaque_piece_percent": 44, "daylight_through_a_10_nm_film_percent": 28, "width_of_hyperbolic_range_eV": 0.0, "absorption_of_a_small_sphere_in_water_um2_per_um3": {"400 to 700 nm": 18, "700 to 1350 nm": 6.1}, "mean_interband_ε2_from_800_to_2500_nm": 30}, "ground_state": {"method": "r²SCAN", "program": "dft", "energy_above_hull_meV_per_atom": 0, "magnetic_order": "none"}, "notes_on_the_results": {"notes": ["The free electrons' plasma energy is 3.32 eV (2.8 across c and 4.2 along c). The plasmon is given for light polarised along c, where the crystal conducts best. That polarisation's ε₁ first rises through zero at 1.23 eV, but with an ε₂ of 17 that is too damped to count as a plasmon. The lowest zero that is sharp, or has little loss, is the plasmon at 11.79 eV.", "For light polarised along c, the ε₂ of the transitions between bands is already over 1 at 0.3 eV, the lowest energy that is looked at, so no onset is given. A clear window, in which it stays under 1 just above the plasmon, is looked for only where the plasmon lies under 5 eV.", "At 633 nm, by axis, ε is 1.7 + 22i across c and −4.1 + 16i along c.", "The absorption of a small sphere of it in water has no strong, clear peak between 0.5 and 5 eV, but rises to 72 μm² per μm³ by 5 eV. The sphere's plasmon needs ε₁ near −3.5 and a small ε₂.", "From 2.28 eV to 3.07 eV, ε₁ is negative for one polarisation and positive for another, and that is the widest of several such stretches. But to count as hyperbolic it has to be larger in size than ε₂ in both, and no such range is 0.05 eV wide. Within that stretch it comes nearest at 2.49 eV, where ε is −3.1 + 12i across c and 2.8 + 11i along c."]}, "run_times": {"this_property": ["r²SCAN single point with independent-particle optics (9 atoms, 396 k-points, 112 empty bands): 58 min on 4 vCPUs (AMD EPYC)."]}}